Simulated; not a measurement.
{"formula": "RbYPuCl6", "space_group": "P-31c", "property": "orbital make-up of the electronic states", "method": {"name": "r²SCAN+U (U = 1 eV on Pu), with Löwdin's projections of the states", "program": "dft", "known_error": "We haven't tested it with a U on an f shell, and without a U another choice of orbitals often changes a share by 10 to 60% of itself, and typically moves a centre by 0.1 eV, or by 0.3 for an early metal's d and 0.7 for a metal's p."}, "notes": ["The DFT code projects the states on free atoms' orbitals, made orthogonal by Löwdin's method, and our own script averages over energy, so counts and shares are approximate.", "A shell's centre is the mean energy of the middle 80% of its filled states, over all its element's atoms, and its marks are the means around their 10% and 90% points. Its count includes its share of the bonds, so a formally empty shell has one too.", "Energies are from the valence-band top, and states are counted down to −12 eV, or −17 for Rb 4p, Y 4d, Pu 6d and Cl 3p. A shell may have gaps between its marks, so its centre is a mean and needn't be a level. Weight in a distant band can pull a mark far out, and the centre too.", "The U lowers the filled states of the shell that it acts on and raises the empty ones, so these figures depend on its size.", "In reality the 5f states of Pu are much changed by spin–orbit coupling and by correlation, which are left out, so their figures are only a rough guide.", "The shares of the highest filled and the lowest empty state are means over any states that are degenerate with them. Those within 0.3 eV can differ, since a flatter band nearby can outweigh that state.", "The rest of the states lies in shells that aren't named, such as most elements' outer s, or in no orbital, as between the atoms. Most metals' empty p shells aren't projected on, so their neighbours' counts and shares take in part of that weight.", "The d shells of Y and Pu are wide enough to take in part of the neighbours' states, so their weight in the filled states can be too high.", "These states are calculated without spin–orbit coupling, which would split Rb 4p.", "The remaining notes are on the crystal's structure and ground state.", "With spin–orbit coupling a gap in r²SCAN+U is usually too narrow, so it needn't be nearer the real one than the gap without.", "r²SCAN+U can choose the wrong magnetic order, or give one to a crystal that really has none."], "caution": "The crystal's structure or ground state is in some doubt; see the notes after the results.", "structure": {"cell": {"a": 7.27, "c": 13.801}, "sites": [["Rb", "2b", 0, 0, 0], ["Y", "2c", "1/3", "2/3", 0.25], ["Pu", "2d", "2/3", "1/3", 0.25], ["Cl", "12i", 0.0228, 0.3806, 0.1398]], "relaxed_in": "r²SCAN+U (U = 1 eV on Pu)", "starting_structure": "a calculated one from the Alexandria database"}, "values": {"filled_shells": {"Rb 4p": {"electrons_per_atom": 6.0, "centre_eV": -12.9, "lower_mark_eV": -12.9, "upper_mark_eV": -12.9}, "Y 4d": {"electrons_per_atom": 1.3, "centre_eV": -6.14, "lower_mark_eV": -6.5, "upper_mark_eV": -4.3}, "Pu 6d": {"electrons_per_atom": 0.9, "centre_eV": -5.98, "lower_mark_eV": -6.6, "upper_mark_eV": -5.2}, "Pu 5f": {"electrons_per_atom": 6.0, "centre_eV": -0.36, "lower_mark_eV": -0.9, "upper_mark_eV": 0.0}, "Cl 3p": {"electrons_per_atom": 5.5, "centre_eV": -5.67, "lower_mark_eV": -6.5, "upper_mark_eV": -5.0}}, "shares_within_0.3_eV_of_the_valence_band_top_percent": {"Pu 5f": 96, "Y 4d": 2, "Cl 3p": 1, "the rest": 1}, "shares_within_0.3_eV_of_the_conduction_band_bottom_percent": {"Y 4d": 71, "Pu 6d": 9, "Cl 3p": 9, "Pu 5f": 2, "the rest": 8}, "shares_of_the_highest_filled_state_percent": {"Pu 5f": 96, "Cl 3p": 3, "the rest": 1}, "shares_of_the_lowest_empty_state_percent": {"Y 4d": 61, "Pu 6d": 18, "Cl 3p": 9, "Pu 5f": 3, "the rest": 10}, "other_spins_edge_below_the_valence_band_top_eV": 4.91, "other_spins_edge_above_the_conduction_band_bottom_eV": 0.13, "top_and_bottom_have_opposite_spins": false}, "ground_state": {"method": "r²SCAN+U", "program": "dft", "energy_above_hull_meV_per_atom": 17, "magnetic_order": "ferromagnetic", "kind_of_order_is_decided_in_this_method": false}, "notes_on_the_results": {"notes": ["The highest energy at which Rb 4p holds most of the states is −12.87 eV, and the next band begins 6.00 eV above that.", "The remaining notes are on the crystal's structure and ground state.", "The lowest calculated mixture of competing phases rests on the fitted energy of Pu, with which that metal's compounds can be off by 1 eV for each of its atoms. Alloys and other metal-rich compounds of Pu are left out in r²SCAN+U, and one of them might lower the mixture.", "The ground state's moments on plutonium are the spins alone, without the orbital moments that spin–orbit coupling brings. The real moments on plutonium, and their order, may be quite different, or they may vanish.", "The magnetic order is undecided, since the lowest states are too close to rank with confidence. The spins lie 7.3 Å or more apart and hardly couple, so they would be paramagnetic at all but the lowest temperatures.", "The electrons with a U may settle in several states, and this is the lowest that a search found in this cell."]}, "run_times": {"this_property": ["r²SCAN+U single point with density of states (18 atoms, 48 k-points, 324-point k-mesh for the density of states, spin-polarised): 1.9 min on 16 vCPUs (Intel Xeon)."]}}